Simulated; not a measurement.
{"formula": "VCr2Mn", "space_group": "F-43m", "property": "relaxed structure and formation energy", "method": {"name": "r²SCAN", "program": "dft", "known_error": "On magnetic metals in our tests, it missed measured formation enthalpies by 0.08 eV per atom and volumes by 2% on average. Its competing phases and elements may have used any of our builds. Put on one zero, their energies agreed within 0.13 meV per atom in nine of ten, but about one magnetic run in fifty ended in another state."}, "notes": ["A learned potential took the relaxation's first steps, and DFT finished it. No distortion of lower symmetry was looked for, except any that an order of spins or orbitals brings, so the crystal may be unstable against one.", "The hull is built from a list of measured and predicted phases of these elements, in the same method. Most of those were relaxed by a learned potential and then loosely by DFT, which in a few left the potential's cell as it was.", "In our tests the cohesive energies of 22 transition metals missed by 0.4 eV per atom on average, and a compound carries its elements' errors in proportion.", "The states at the Fermi level are averaged over about 0.1 eV.", "A label such as Cr1 counts that element's sites, in the structure's order.", "The formation energy is relative to bcc V, antiferromagnetic bcc Cr and antiferromagnetic δ-Mn (lower in r²SCAN than its usual form).", "Our list of phases has no other structure of this formula, so none was compared.", "r²SCAN puts the magnetic metals Cr, Fe and Co too low in energy beside many of their compounds, so one that has been made can seem unstable, most of all where that element is among its competing phases. In our tests, the formation energies of CoSb, Co₂P, Zr₂Co, HfCo₂, FeGe, FeSi and Cr₃Si lay about 0.1 to 0.2 eV per atom above measured ones, but those of Pt's alloys with Cr or Fe (CrPt₃, FePt, FePt₃ and Fe₃Pt) lay about as far below.", "r²SCAN can give a metal moments that are too large, or that the real one lacks, and can choose the wrong order.", "r²SCAN's large moments on Cr made several metals' volumes over 5% too large in our tests."], "values": {"formation_energy_eV_per_atom": -0.081, "energy_above_hull_meV_per_atom": 30, "cohesive_energy_eV_per_atom": 3.8, "band_gap_eV": 0.0, "states_at_fermi_level_per_eV_per_atom": 0.19, "unenhanced_sommerfeld_coefficient_mJ_per_K2_per_mol_of_atoms": 0.44, "density_g_per_cm3": 6.64, "volume_Å3_per_atom": 13.13, "magnetic_order": "ferrimagnetic", "kind_of_order_is_decided_in_this_method": true, "net_moment_μB_per_formula_unit": 0.05, "dimensions_of_bonding": 3, "is_polar": false, "nearest_neighbours_Å": {"Cr–Cr": 2.57, "V–Cr": 2.57, "V–Mn": 2.57}, "neighbours": {"V": "10 Cr (4 at 2.57 and 6 at 2.97 Å) and 4 Mn at 2.57 Å", "Cr1": "4 Cr at 2.57 Å, 4 Mn at 2.57 Å and 6 V at 2.97 Å", "Cr2": "4 V at 2.57 Å, 4 Cr at 2.57 Å and 6 Mn at 2.97 Å", "Mn": "4 V at 2.57 Å and 10 Cr (4 at 2.57 and 6 at 2.97 Å)"}, "lowest_mixture_of_other_formulas": [{"formula": "VMn", "space_group": "Pm-3m", "share_of_atoms": 0.5, "formation_energy_eV_per_atom": -0.224, "structure_is_from": "the Materials Project"}, {"formula": "Cr", "share_of_atoms": 0.5}], "energy_above_that_mixture_meV_per_atom": 30}, "structure": {"cell": {"a": 5.944}, "sites": [["V", "4a", 0, 0, 0], ["Cr", "4b", 0.5, 0.5, 0.5], ["Cr", "4c", 0.25, 0.25, 0.25], ["Mn", "4d", 0.75, 0.75, 0.75]], "relaxed_in": "r²SCAN", "before_relaxation": {"source": "a calculated one from the Open Quantum Materials Database", "space_group": "F-43m", "cell": {"a": 5.688}, "sites": [["V", "4a", 0, 0, 0], ["Cr", "4b", 0.5, 0.5, 0.5], ["Cr", "4c", 0.25, 0.25, 0.25], ["Mn", "4d", 0.75, 0.75, 0.75]]}}, "notes_on_the_results": {"notes": ["The relaxed crystal is itself among the listed phases, one from OQMD.", "It has no gap, as the valence and conduction bands overlap, by at least 0.67 eV."]}, "run_times": {"relaxation_and_ground_state": ["The learned potential PET-OMat, first guess at the structure, which DFT may not use (4 atoms): 9 s on 4 vCPUs (AMD EPYC).", "r²SCAN single point, 2 runs (4 atoms, spin-polarised): 12 s (6×6×6 k-mesh) and 17 s (9×9×9 k-mesh, light settings) on 4 vCPUs (AMD EPYC).", "r²SCAN relaxation, 3 runs (4 atoms): from 8 s (9×9×9 k-mesh, 5 steps) to 14 s (17×17×17 k-mesh, 4 steps) on 4 vCPUs (AMD EPYC), summing to 35 s.", "r²SCAN relaxation, 3 runs (spin-polarised): from 10 s (4 atoms, 16×16×16 k-mesh, 3 steps) to 19 s (8 atoms, 392 k-points, 10 steps) on 16 vCPUs (AMD EPYC), summing to 48 s.", "r²SCAN single point, 21 runs (light settings): from 4 s (4 atoms, 9×9×9 k-mesh, spin-polarised) to 23 s (8 atoms, 432 k-points, spin-polarised) on 4 vCPUs (AMD EPYC), summing to 3.5 min.", "r²SCAN single point with band energies, 3 runs (4 atoms, 16×16×16 k-mesh, spin-polarised): from 14 s (bands at 8 k-points) to 19 s (bands at 145 k-points) on 4 vCPUs (AMD EPYC), summing to 48 s.", "r²SCAN single point with band energies (4 atoms, 16×16×16 k-mesh, bands at 413 k-points, spin-polarised): 12 s on 16 vCPUs (AMD EPYC).", "Together these used 38 vCPU-minutes."]}}